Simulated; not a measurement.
{"formula": "Sc3ZrS4", "space_group": "P2/c", "property": "plasma frequency and Fermi velocity", "method": {"name": "r²SCAN", "program": "The DFT code and BoltzTraP2 26.3.1", "known_error": "In our tests on 28 metals, its plasma frequencies missed the measured ones by 13% in the median and were mostly too high, most of all in the magnets Fe and FeSn, at 1.7 and 2.6 times the measured."}, "notes": ["BoltzTraP2 interpolated the bands from 4207 irreducible k-points. The sums over the Fermi surface are at 300 K, without spin–orbit coupling. The plasma frequency is Drude's, unscreened. All electrons are taken to have one mean free path λ, which isn't calculated. Correlations that make electrons heavier are left out."], "values": {"plasma_frequency_eV": 4.74, "rms_fermi_velocity_1e5_m_per_s": 5.52, "resistivity_times_mean_free_path_1e-16_ohm_m2": 12.9, "lowest_plasma_frequency_eV": 4.14, "highest_plasma_frequency_eV": 5.39, "resistivity_times_mean_free_path_along_best_axis_1e-16_ohm_m2": 10.0, "resistivity_times_mean_free_path_along_worst_axis_1e-16_ohm_m2": 17.2}, "structure": {"cell": {"a": 6.405, "b": 7.379, "c": 6.364, "beta": 109.33}, "sites": [["Sc", "2e", 0, 0.1167, 0.25], ["Sc", "2e", 0, 0.6279, 0.25], ["Sc", "2f", 0.5, 0.3622, 0.25], ["Zr", "2f", 0.5, 0.892, 0.25], ["S", "4g", 0.2419, 0.1301, 0.9964], ["S", "4g", 0.252, 0.3759, 0.501]], "relaxed_in": "r²SCAN", "starting_structure": "a calculated one from the Alexandria database"}, "ground_state": {"method": "r²SCAN", "program": "dft", "energy_above_hull_meV_per_atom": 82, "magnetic_order": "none"}, "notes_on_the_results": {"notes": ["The plasma frequency is 5.39 eV at 6° from [10−1], 4.62 at 6° from [101] and 4.14 along b, with a root mean square of 4.74. On their own k-mesh, these sums have 0.50 states per eV and atom at the Fermi level.", "The resistivity times λ is 10.0 × 10⁻¹⁶ Ω m² at 4° from [10−1], 13.5 at 3° from [101] and 17.2 along b, with a harmonic mean of 12.9."]}, "run_times": {"this_property": ["r²SCAN single point with band energies, 12 runs (16 atoms, 160 k-points): from 12 s (bands at 93 k-points) to 52 s (bands at 1,402 k-points) on 16 vCPUs, summing to 6.0 min.", "BoltzTraP2, band interpolation and Boltzmann transport, 4 runs (16 atoms): from 4 s (8 bands, 93 irreducible k-points) to 16 s (9 bands, 1,510 irreducible k-points) on 4 vCPUs (AMD EPYC), summing to 32 s.", "BoltzTraP2, band interpolation and Boltzmann transport (16 atoms, 10 bands, 4,207 irreducible k-points): 49 s on 32 vCPUs (AMD EPYC).", "Together these used 2.1 vCPU-hours."]}}